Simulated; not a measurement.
{"formula": "Tl3VS4", "space_group": "I-43m", "property": "relaxed structure and ground state", "method": {"name": "r²SCAN", "program": "VASP 6.6.1", "in_general": "The crystal is relaxed with density functional theory in VASP, a plane-wave PAW code, using r²SCAN, a meta-GGA functional, with spin. DFT starts from a learned potential's guess (PET-MAD or PET-OMat) where that lies near the starting structure, and from the starting structure too where the guess goes far. A few collinear magnetic orders are tried wherever a moment survives, and the relaxation keeps the starting symmetry unless such an order lowers it. All this is at 0 K, for perfectly ordered crystals, without zero-point energy, spin–orbit coupling, a Hubbard U or long-range dispersion forces. VASP gives the energies, forces and stresses, and our own optimiser moves the atoms and the cell, with the stress corrected for the finite cutoff.", "caveats": ["Spin–orbit coupling, which is left out, may narrow this gap. In our tests on 202 insulators with thallium, pooled over methods from PBE and r²SCAN to hybrids and G₀W₀, it took 0.15 eV off the gap in the median, and up to 1.0."]}, "values": {"volume_Å3_per_atom": 27.34, "density_g_per_cm3": 6.02, "formation_energy_eV_per_atom": -0.744, "cohesive_energy_eV_per_atom": 3.57, "band_gap_eV": 2.19, "least_direct_gap_eV": 2.19, "magnetic_order": "none"}, "structure": {"cell": {"a": 7.591}, "sites": [["Tl", "6b", 0, 0.5, 0.5], ["V", "2a", 0, 0, 0], ["S", "8c", 0.1638, 0.1638, 0.1638]], "relaxed_in": "r²SCAN", "starting_structure": "a measured one from the Crystallography Open Database", "before_relaxation": {"space_group": "I-43m", "cell": {"a": 7.504}, "sites": [["Tl", "6b", 0, 0.5, 0.5], ["V", "2a", 0, 0, 0], ["S", "8c", 0.167, 0.167, 0.167]]}}, "measured": ["Measured at an unlisted temperature: a = 7.504 Å (Comptes Rendus Hebdomadaires des Seances de l'Academie des Sciences, Serie C, Sciences Chimiques 287, 47, 1978; COD 1530958). The relaxed volume is 3.5% larger. In the measured cell, the relaxed fractional coordinates put every atom within 0.05 Å of its measured place."], "notes_on_the_results": {"notes": ["Relaxed Tl₃VS₄: space group I-43m, 8 atoms in the primitive cell, 27.34 Å³ per atom, 6.02 g/cm³", "Neighbours: Tl has 4 S at 3.10 Å, 4 Tl at 3.80 Å and 2 V at 3.80 Å. V has 4 S at 2.15 Å [VS₄ tetrahedron]. S has 1 V at 2.15 Å and 3 Tl at 3.10 Å.", "Formation energy: −0.744 eV per atom, from hcp Tl (space group P6_3/mmc), bcc V (space group Im-3m) and orthorhombic S₈ (space group Fddd).", "Magnetism: no moments survive from a start with parallel spins.", "Band gap (r²SCAN): 2.19 eV, direct, at N. Spin–orbit coupling, which is left out, may narrow this gap. In our tests on 202 insulators with thallium, pooled over methods from PBE and r²SCAN to hybrids and G₀W₀, it took 0.15 eV off the gap in the median, and up to 1.0."]}, "run_times": {"this_calculation": ["VASP, r²SCAN single point (8 atoms, 3×3×3 k-mesh, spin-polarised, light settings): 64 s on 4 vCPUs (Intel Xeon).", "The learned potential PET-OMat, finite-difference Hessian to precondition DFT's relaxation, 2 runs (8 atoms): 11 to 13 s each on 4 vCPUs (AMD EPYC).", "VASP, r²SCAN relaxation, 2 runs (8 atoms, 3 steps): 2.5 min (3×3×3 k-mesh) and 3.8 min (5×5×5 k-mesh) on 4 vCPUs (Intel Xeon).", "VASP, r²SCAN single point with band energies (8 atoms, 4×4×4 k-mesh, bands at 57 k-points): 4.4 min on 4 vCPUs (Intel Xeon).", "Together these used 49 vCPU-minutes."]}}